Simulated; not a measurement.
{"formula": "RhZn4", "space_group": "I4/m", "property": "Bader charges", "method": {"name": "r²SCAN, with Bader's analysis of the density", "program": "our DFT code", "known_error": "In our tests on over 100 crystals, our DFT code's and VASP's mean charges of an element differed by 0.01 e in the median, and by about 0.3 e at most, in perchlorates, where our DFT code's match a calculation with all the electrons."}, "notes": ["A Bader charge is not an oxidation state: in a salt it's usually smaller, and in an alloy it also counts how the atoms share the space.", "Our own script averages the atoms' charges, and gives any maximum of the density on a bond between two like atoms of a non-metal or metalloid to those atoms.", "Electrons between the atoms, as in an electride, count as an atom's unless the density has a maximum there."], "values": {"mean_charges_e": {"Rh": -0.78, "Zn": 0.19}, "mean_basin_volumes_Å3": {"Rh": 17.7, "Zn": 12.6}}, "structure": {"cell": {"a": 6.085, "c": 3.677}, "sites": [["Rh", "2a", 0, 0, 0], ["Zn", "8h", 0.2048, 0.3981, 0]], "relaxed_in": "r²SCAN", "starting_structure": "a calculated one from the Alexandria database"}, "ground_state": {"method": "r²SCAN", "program": "our DFT code", "energy_above_hull_meV_per_atom": 40, "magnetic_order": "none"}, "run_times": {"this_property": ["Our DFT code, r²SCAN single point with Bader charges (5 atoms, 1,296 k-points): 18 s on 4 vCPUs (AMD EPYC)."]}}